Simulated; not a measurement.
{"property": "adsorption energy", "adsorbate": "Co(CO)3(NO)", "adsorbate_name": "tricarbonyl(nitrosyl)cobalt", "adsorbate_formula": "C3CoNO4", "surface": "bare Cu(111)", "series": ["Adsorption of compounds of Co on bare Cu(111), changing the ligands", "Adsorption of Co(CO)3(NO) on the close-packed faces of bare metals, changing the metal", "Adsorption of Co(CO)3(NO) on the metals, nitrides and oxides that meet in selective deposition, changing the surface"], "definition": "The energy of the slab with one adsorbate, less those of the relaxed clean slab and the free adsorbate, so that a negative one means binding. It has no zero-point, thermal or spin–orbit term.", "method": "Plane-wave PAW DFT, with a dipole correction and Gaussian smearing of 0.2 eV, extrapolated to none. r²SCAN+rVV10 relaxed the slabs at a cutoff of 570 eV with a shifted 2×2 mesh, and their energies are single points with a shifted 4×4 mesh. rev-vdW-DF2 and vdW-DF2 each relaxed the lowest structure and its references again, with no search of its own (so a looser form may be lower in it) and with the slab scaled to its own lattice, at 510 eV (570 for vdW-DF2). The free adsorbate is in a box, at Γ with 0.01 eV of smearing, relaxed from a conformer that the learned potential OrbMol chose. The DFT code's cutoffs are the middle of a smooth edge, and its single points have its search for lower electronic states. The slab's runs have no spin, and that with the adsorbate was tested for a magnetic state.", "slab": "The slab was cut from the bulk crystal, with 4 atomic layers. The lowest 2 are held at the bulk's places. Its cell has 64 Cu, and one adsorbate on one side, which is 1.14 per nm².", "search": "The learned potential PET-MAD with D3 and another learned potential proposed poses from 240 starts and 48 further moves. DFT took a few steps in 10 trials, and went on to relax 5. The search was for the whole molecule, and didn't look for its reactions, whose products may lie much lower. Starts were put in contact, so a barrier may lie between the gas and a structure here.", "known_errors": "Against 16 measured energies of NH₃ and small organic molecules on Cu, Ag, Au and Pt, r²SCAN+rVV10 failed our check. It missed them by 0.22 eV on average (31% of their mean), always binding too strongly, and changes between like cases by 0.22 eV (42%). The other methods' errors in the energies were 11% in rev-vdW-DF2, 34% in vdW-DF2 and 55% in RPBE (4 cases). None of those adsorbates had Co. Against the RPA on its own structures, on Cu, Ru, Mo and TiN, r²SCAN+rVV10 bound molecules more strongly by 0.42 eV on average (44%, in 38 cases), and atoms and radicals by 0.45 eV (12%, in 17). rev-vdW-DF2 did so by 21% and 13%. In 70 random cases, two searches that were at least as thorough as this one differed by over 0.05 eV in five (by up to 1.2 eV, or about 50%), and in a sixth only one of them found a minimum with the molecule whole. So a lower structure is missed in a few per cent or more. In 25 cases, 1.3 to 2 times the area moved the energy by 0.02 eV on average (1%), and 0.19 at most. On ten metallic faces two more held layers moved CO's and O's energies by 0.06 eV on average (2%), and by 0.13 at most.", "adsorption_energy_eV": {"r²SCAN+rVV10": -1.11, "rev-vdW-DF2": -0.6, "vdW-DF2": 0.25}, "agreement": "The functionals disagree on the sign, which is negative only in r²SCAN+rVV10 and rev-vdW-DF2. They span 1.36 eV, or 123% of r²SCAN+rVV10's value.", "in_r²SCAN+rVV10": {"geometry": {"about": "A bond here is a distance within 0.4 Å of the sum of two covalent radii, or 0.3 Å with H.", "binding": "Its Co is bonded to 3 Cu of the surface; its N is bonded to 2 Cu of the surface; 1 of its O is bonded to 1 Cu of the surface; 2 of its C are each bonded to 1 Cu of the surface.", "bonds_to_the_surface": {"adsorbate Co (which had bonds to 3 C and 1 N) to surface Cu": {"ang": [2.48, 2.55, 2.59], "bond_index_ICOBI": [0.11, 0.14, 0.11]}, "adsorbate N (which had bonds to 1 Co and 1 O) to surface Cu": {"ang": [1.96, 1.99], "bond_index_ICOBI": [0.28, 0.27]}, "adsorbate O (which had bonds to 1 N) to surface Cu": {"ang": [2.03], "bond_index_ICOBI": [0.16]}, "adsorbate C (which had bonds to 1 Co and 1 O) to surface Cu": {"ang": [2.15, 2.46], "bond_index_ICOBI": [0.23, 0.13]}}, "height_of_its_lowest_N_over_the_outermost_Cu_ang": 1.46, "its_most_changed_bonds_free_and_adsorbed_ang": {"Co–N": [[1.637, 1.914]], "N–O": [[1.151, 1.288]], "Co–C": [[1.782, 1.814], [1.782, 1.768], [1.782, 1.778]]}, "largest_move_in_the_slab_but_for_H_ang": {"Cu": 0.13}, "shortest_distance_to_its_periodic_images_ang": 4.73}, "parts_of_the_energy_eV": {"straining_the_slab": 0.16, "straining_the_adsorbate": 2.42, "between_its_periodic_images_without_the_slab": 0.0, "joining_the_two_in_those_shapes": -3.69}, "rVV10's_term_within_the_whole_eV": -0.65, "bader_charges_e": {"net_on_the_adsorbate's_atoms": -0.89, "at_its_closest_bonds_before_and_after": {"adsorbate N (which had bonds to 1 Co and 1 O)": [0.13, -0.35], "adsorbate Co (which had bonds to 3 C and 1 N)": [0.78, 0.66], "adsorbate O (which had bonds to 1 N)": [-0.41, -0.55], "adsorbate C (which had bonds to 1 Co and 1 O)": [1.01, 0.88]}}, "dipole_of_the_free_adsorbate_debye": 0.54, "work_function_clean_and_covered_eV": [4.93, 5.24], "d_band_centre_of_the_clean_site_from_the_fermi_level_eV": {"Cu": -2.6}, "other_relaxed_structures": [{"binding": "Its N is bonded to 1 Cu of the surface; 2 of its C are each bonded to 1 Cu of the surface; its Co is bonded to 2 Cu of the surface.", "closest_bonds": ["adsorbate N (which had bonds to 1 Co and 1 O) to surface Cu, 1.97 Å", "adsorbate C (which had bonds to 1 Co and 1 O) to surface Cu, 2.03 Å"], "energy_from_the_same_zero_eV": -1.07}, {"binding": "2 of its C are each bonded to 1 Cu of the surface; its N is bonded to 1 Cu of the surface; its Co is bonded to 2 Cu of the surface.", "closest_bonds": ["adsorbate C (which had bonds to 1 Co and 1 O) to surface Cu, 2.02 Å", "adsorbate C (which had bonds to 1 Co and 1 O) to surface Cu, 2.03 Å"], "energy_from_the_same_zero_eV": -1.04}, {"binding": "No atom of it is within bonding distance of the surface, and it has no ordinary hydrogen bond.", "energy_from_the_same_zero_eV": -0.52}], "structure": {"about": "In Å, from the slab's nearest atom, with z along the outward normal.", "cell_ang": [[10.07, 0.0, 0.0], [-5.035, 8.721, 0.0], [0.0, 0.0, 27.0]], "adsorbate": ["Co 2.25 -1.50 2.04", "C 3.94 -2.11 2.21", "O 4.90 -2.43 2.78", "C 2.54 0.20 2.46", "O 2.72 1.21 2.98", "C 1.75 -2.40 3.48", "O 1.45 -2.95 4.43", "N 0.45 -1.27 1.42", "O -0.56 -1.93 1.87"], "nearest_atoms_of_the_slab": ["Cu 0.00 0.00 0.00", "Cu 1.25 -2.28 -0.10", "Cu -1.34 -2.27 0.03", "Cu 3.77 -2.23 0.08", "Cu 2.59 0.01 0.01", "Cu 6.27 -2.23 -0.07", "Cu -0.01 -4.45 -0.08", "Cu 5.06 -0.02 -0.08", "Cu 3.79 2.16 -0.07", "Cu -2.54 -0.03 -0.07", "Cu 5.03 -4.41 -0.06", "Cu 1.25 2.16 -0.07", "Cu 0.00 -1.50 -2.07", "Cu 2.51 -4.42 -0.04", "Cu -2.54 -4.42 -0.06"]}}, "as_the_other_functionals_relaxed_it": {"rev-vdW-DF2": {"lattice_longer_by_percent": 1.3, "binding": "Its Co is bonded to 3 Cu of the surface; its N is bonded to 2 Cu of the surface; 1 of its C is bonded to 1 Cu of the surface; 1 of its O is bonded to 1 Cu of the surface.", "bond_from_its_Co_to_Cu_ang": 2.51}, "vdW-DF2": {"lattice_longer_by_percent": 5.4, "binding": "Its N is bonded to 2 Cu of the surface; its Co is bonded to 3 Cu of the surface; 1 of its O is bonded to 1 Cu of the surface.", "bond_from_its_N_to_Cu_ang": 2.04}}, "orbital_levels_from_the_vacuum_eV": {"about": "An empty level within 1.2 eV of the vacuum is left out.", "r²SCAN+rVV10": {"free_adsorbate": {"highest_filled": -6.6, "lowest_empty": -3.25}}}, "runs_below": "They are those on the slab with its adsorbate, and any that ran out of memory. The references' had like inputs, and are left out with their warnings. The first steps were stopped after six on purpose, which the DFT code can call a failure.", "run_times": ["relaxations with a learned potential, and not DFT (73 atoms): 31 s on one shared H100.", "search for poses with the learned potential PET-MAD-S 1.6.0 and D3 (73 atoms): 803 s on 16 vCPUs (AMD EPYC).", "r²SCAN+rVV10 first steps from several poses in the DFT code, 3 runs (73 atoms): 458 to 816 s each on 8 vCPUs (AMD EPYC).", "r²SCAN+rVV10 relaxation, 5 runs (73 atoms): 68 to 371 s each on 8 vCPUs (AMD EPYC).", "r²SCAN+rVV10 single point, 2 runs (73 atoms): 988 to 1,054 s each on 32 vCPUs (AMD EPYC).", "r²SCAN+rVV10 single point, 4 runs (73 atoms): 294 to 366 s each on 16 vCPUs (AMD EPYC).", "rev-vdW-DF2 relaxation (73 atoms): 345 s on 8 vCPUs (AMD EPYC).", "rev-vdW-DF2 single point (73 atoms): 123 s on 16 vCPUs (AMD EPYC).", "vdW-DF2 relaxation (73 atoms): 613 s on 8 vCPUs (AMD EPYC).", "vdW-DF2 single point (73 atoms): 110 s on 16 vCPUs (AMD EPYC)."]}